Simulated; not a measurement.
{"material": "amorphous SiO₂/largely crystalline HfO₂ with an oxide layer of 75% Mo and 25% Ge", "family": "dipole layers between amorphous silica and largely crystalline hafnia", "design": {"dopant": "Ge", "codopant": "Mo", "share": 75}, "added_cations_1e14_per_cm2": {"Ge": 1.81, "Mo": 5.44}, "method": "Learned potentials made this structure. NEP89 quenched the two films, and PET-MAD relaxed them, and then, with every mass set to 25 u, melted the middle of the stack at 5000 K, held it at 3200 K for 4.5 ps, cooled it to 1400 K in 9 ps and then to 100 K, and relaxed it. r²SCAN at 500 eV (PAW, Γ point, dipole correction) then relaxed it for up to 12 steps, towards 0.12 eV/Å. Atoms tagged 0 stayed where the potentials put them, and those tagged 2 moved as one body. The undoped stacks' and crystalline oxides' values were calculated beforehand in the DFT code, with the same PAW files. A threshold shift is the vacuum step of a blank, which is the same stack with a layer of HfO₂, less this stack's.", "check_against_measurements": "This method missed its check: for six elements, differences between mean shifts were 0.32 V off, where 0.25 was allowed and predicting no change gives 0.44. That supports a large change's direction, and not its size. The other quantities are unchecked. No measured shift was compared for Ge. No measured shift was compared for Mo.", "limits": "There is no silicon channel, gate metal or fixed charge, and the layer was put at the interface by hand. The potentials have no explicit long-range electrostatics. PET-MAD's energies favour large dipoles more than r²SCAN's do, so it probably exaggerates differences between layers. The slab's free faces can set its gap. The melt's height is fixed by an assumed volume for each oxide, which the added thickness mostly repeats.", "note": "This is one small glass. Its step scatters from glass to glass by 0.6 to 1.2 V, depending on the layer, so only the mean of many is a prediction. A state's shares are as the DFT code divides it among the atoms, and another division would give other shares.", "zero_of_the_shifts": "The blank only adds HfO₂ to HfO₂, which should shift nothing, yet its vacuum step lies 0.26 ± 0.05 V from that of the stack with no layer, for an unknown cause. So the zero of these shifts is unsure by about that much, and those from the blank were mostly more negative than the measured ones. This layer's mean shift is negative from the blank and positive from the stack with no layer, so the calculation doesn't show which way it moves a threshold.", "threshold_shift_of_all_cells_V": {"mean": -0.179, "standard_error": 0.084, "cells": 123, "mean_from_the_stack_with_no_layer": 0.086}, "r2SCAN": {"vacuum_step_hafnia_less_silica_eV": -0.921, "slab_gap_eV": 1.878, "highest_filled_state_shares": {"O": 0.94, "Si": 0.0, "Hf": 0.05, "Ge": 0.0, "Mo": 0.0}, "lowest_empty_state_shares": {"O": 0.41, "Si": 0.0, "Hf": 0.02, "Ge": 0.0, "Mo": 0.57}, "threshold_shift_V": -0.769, "largest_force_left_eV_per_angstrom": 0.099, "dopants": {"Ge": {"effective_coordination_number": 3.97, "oxygen_bond_angstrom": 1.752, "share_of_its_oxygens_on_Si": 0.43, "share_of_its_oxygens_on_Hf": 0.29}, "Mo": {"effective_coordination_number": 3.97, "oxygen_bond_angstrom": 1.778, "share_of_its_oxygens_on_Si": 0.12, "share_of_its_oxygens_on_Hf": 0.6}}, "Si_O_Si_bridges": 44, "oxygens_on_one_Si": 8, "O_O_bonds": 0}, "structure_from_the_learned_potentials": {"cell_angstrom": [10.5, 10.5, 30.0], "elements": "O O O O O O O O O Si O O Si Si O Si Si Si O O O O O O O Si O O O O O Si O O O O O O O O O O Si Si Si O Si O O O Si O O O Si Si O O Si Si Si O Si O Si Si O O Si O Si Si O Hf O O O O O O O Hf Hf O O O Hf Hf O Hf O O O Hf Hf O Hf O O O Hf O O O O O O Hf O O O O Hf O O Hf O Hf Hf O O O O Hf O Hf O O O O O Hf O Hf Hf O Hf Hf O Hf O Hf O O O O O O O O O O Ge Mo Mo O Mo Mo Mo O Ge O O O O O O O O Mo O O O O", "tags": "100100010010101110101101110110001101111000110010000000101110111110110000222121121221112121122211111112121211212221111122122112111222221221222122111111111111111111111111111111", "positions_angstrom": [[5.163, 4.111, 10.671], [7.977, 2.748, 6.704], [0.426, 9.484, 7.286], [0.366, 7.895, 10.871], [2.584, 2.646, 5.576], [4.185, 0.449, 6.037], [9.515, 9.741, 5.099], [1.626, 5.582, 9.741], [2.039, 4.202, 7.602], [7.746, 1.691, 7.899], [1.104, 0.577, 10.18], [6.371, 1.012, 7.442], [2.4, 1.167, 9.331], [0.568, 9.525, 5.659], [8.298, 4.267, 11.187], [5.369, 5.223, 9.529], [1.745, 5.478, 11.362], [9.56, 9.828, 8.074], [5.424, 9.077, 10.532], [1.297, 8.131, 5.162], [8.886, 6.449, 9.683], [3.782, 0.362, 9.581], [8.597, 4.931, 5.462], [0.354, 5.021, 12.048], [7.682, 2.378, 9.329], [2.809, 2.813, 11.591], [0.085, 3.268, 6.074], [10.335, 0.256, 12.803], [5.925, 6.57, 10.275], [8.351, 9.051, 7.318], [9.152, 0.88, 7.904], [5.559, 10.349, 6.695], [7.991, 1.944, 13.96], [9.089, 6.822, 12.787], [2.138, 6.81, 7.338], [2.684, 2.626, 9.972], [9.471, 9.305, 9.547], [6.798, 2.174, 11.615], [1.532, 2.094, 12.245], [9.245, 4.48, 8.046], [2.243, 1.184, 7.728], [7.773, 6.522, 7.413], [9.301, 7.897, 10.313], [1.99, 8.225, 11.007], [9.147, 3.828, 6.538], [1.614, 5.299, 5.279], [5.546, 3.156, 11.934], [8.038, 7.598, 5.076], [1.598, 0.23, 5.326], [6.657, 4.666, 8.673], [1.607, 3.85, 6.084], [4.051, 5.562, 8.596], [10.165, 6.702, 6.442], [6.602, 9.758, 5.555], [8.135, 2.653, 10.832], [1.216, 6.734, 6.003], [0.955, 8.266, 13.886], [6.033, 7.684, 12.721], [4.336, 9.373, 9.361], [2.69, 1.112, 6.159], [6.351, 7.89, 11.092], [2.449, 6.873, 11.791], [0.378, 1.152, 11.587], [2.969, 8.45, 9.69], [2.3, 9.192, 13.702], [8.066, 5.465, 8.594], [2.787, 4.387, 11.888], [9.572, 2.003, 11.099], [8.619, 6.443, 6.04], [5.19, 9.317, 7.927], [2.451, 5.576, 8.35], [8.099, 9.102, 5.706], [5.536, 3.928, 23.106], [4.067, 7.428, 24.494], [2.771, 2.182, 24.869], [5.593, 1.731, 18.357], [5.213, 9.178, 24.919], [9.514, 5.309, 20.929], [6.423, 3.311, 15.876], [8.066, 3.93, 22.916], [9.557, 2.554, 20.827], [6.653, 5.678, 23.397], [1.402, 2.181, 23.394], [1.522, 2.152, 21.305], [7.295, 4.016, 18.977], [4.757, 4.316, 18.415], [1.403, 9.18, 23.391], [2.808, 7.376, 20.803], [10.464, 2.178, 24.92], [2.153, 0.34, 20.531], [3.191, 2.304, 16.964], [2.772, 9.183, 24.866], [2.77, 5.684, 24.867], [4.066, 0.428, 24.496], [9.689, 0.206, 17.901], [8.414, 1.159, 16.576], [0.716, 3.952, 20.632], [8.857, 3.836, 16.692], [3.942, 9.689, 20.277], [2.358, 3.565, 19.268], [8.846, 0.306, 20.924], [2.816, 7.43, 22.909], [4.224, 8.23, 17.203], [5.211, 5.678, 24.919], [6.09, 9.496, 18.452], [8.021, 5.681, 24.873], [6.305, 6.548, 17.4], [7.234, 2.537, 17.483], [0.286, 3.931, 23.107], [9.482, 6.964, 15.564], [0.287, 7.43, 23.106], [10.465, 9.18, 24.919], [9.317, 7.43, 24.499], [0.392, 2.16, 15.086], [8.097, 0.791, 19.122], [8.616, 7.106, 20.946], [9.38, 8.884, 20.92], [5.603, 0.333, 20.062], [4.065, 3.927, 24.497], [8.067, 0.43, 22.914], [2.444, 0.009, 14.579], [8.023, 2.182, 24.874], [8.068, 7.429, 22.915], [6.002, 5.758, 19.292], [1.667, 5.715, 21.24], [6.654, 2.18, 23.399], [1.669, 9.08, 21.337], [6.767, 2.08, 21.231], [3.832, 1.643, 20.027], [2.816, 0.43, 22.91], [5.538, 0.43, 23.107], [9.319, 0.428, 24.498], [0.288, 0.43, 23.103], [1.402, 5.681, 23.393], [9.466, 0.843, 14.604], [5.213, 2.179, 24.924], [6.654, 9.179, 23.396], [1.71, 1.062, 16.099], [5.54, 7.429, 23.106], [9.316, 3.929, 24.5], [8.022, 9.182, 24.872], [7.981, 3.706, 20.841], [2.814, 3.93, 22.912], [10.464, 5.68, 24.921], [2.224, 10.332, 17.86], [7.907, 8.276, 11.101], [0.087, 10.281, 16.108], [2.361, 9.402, 12.088], [5.576, 10.274, 13.736], [1.113, 4.635, 16.188], [0.048, 4.463, 18.764], [0.178, 0.243, 19.711], [7.226, 3.45, 14.343], [3.807, 2.831, 18.556], [2.577, 8.517, 17.588], [4.484, 6.624, 20.133], [9.691, 7.873, 14.178], [5.444, 8.671, 14.151], [0.053, 3.723, 17.136], [6.857, 9.706, 21.162], [9.187, 5.05, 12.488], [6.407, 8.492, 15.653], [4.211, 2.267, 12.188], [0.449, 1.949, 17.662], [3.656, 8.3, 14.168], [6.916, 5.611, 21.198], [7.443, 7.332, 19.328], [1.683, 7.978, 16.264], [1.953, 7.561, 18.998], [6.934, 8.245, 17.598], [8.601, 8.838, 17.5], [5.971, 4.028, 13.238], [8.595, 4.561, 14.039], [8.664, 9.286, 14.322]]}, "structure_after_r2SCAN": {"cell_angstrom": [10.5, 10.5, 30.0], "elements": "O O O O O O O O O Si O O Si Si O Si Si Si O O O O O O O Si O O O O O Si O O O O O O O O O O Si Si Si O Si O O O Si O O O Si Si O O Si Si Si O Si O Si Si O O Si O Si Si O Hf O O O O O O O Hf Hf O O O Hf Hf O Hf O O O Hf Hf O Hf O O O Hf O O O O O O Hf O O O O Hf O O Hf O Hf Hf O O O O Hf O Hf O O O O O Hf O Hf Hf O Hf Hf O Hf O Hf O O O O O O O O O O Ge Mo Mo O Mo Mo Mo O Ge O O O O O O O O Mo O O O O", "tags": "100100010010101110101101110110001101111000110010000000101110111110110000222121121221112121122211111112121211212221111122122112111222221221222122111111111111111111111111111111", "positions_angstrom": [[5.148, 4.04, 10.66], [7.977, 2.748, 6.704], [0.426, 9.484, 7.286], [0.363, 7.833, 10.844], [2.584, 2.646, 5.576], [4.185, 0.449, 6.037], [9.515, 9.741, 5.099], [1.615, 5.533, 9.733], [2.039, 4.202, 7.602], [7.746, 1.691, 7.899], [1.068, 0.48, 10.144], [6.371, 1.012, 7.442], [2.366, 1.104, 9.327], [0.568, 9.525, 5.659], [8.26, 4.141, 11.216], [5.36, 5.18, 9.539], [1.71, 5.378, 11.356], [9.56, 9.828, 8.074], [5.423, 9.024, 10.525], [1.297, 8.131, 5.162], [8.874, 6.412, 9.696], [3.737, 0.286, 9.594], [8.597, 4.931, 5.462], [0.306, 4.932, 12.017], [7.663, 2.383, 9.313], [2.737, 2.712, 11.598], [0.085, 3.268, 6.074], [10.307, 0.056, 12.74], [5.919, 6.514, 10.304], [8.351, 9.051, 7.318], [9.152, 0.88, 7.904], [5.559, 10.349, 6.695], [7.992, 1.734, 13.87], [9.025, 6.663, 12.794], [2.138, 6.81, 7.338], [2.623, 2.556, 9.978], [9.462, 9.27, 9.536], [6.726, 2.019, 11.547], [1.455, 1.978, 12.227], [9.245, 4.48, 8.046], [2.243, 1.184, 7.728], [7.773, 6.522, 7.413], [9.296, 7.865, 10.31], [1.993, 8.12, 10.975], [9.147, 3.828, 6.538], [1.614, 5.299, 5.279], [5.497, 3.022, 11.894], [8.038, 7.598, 5.076], [1.598, 0.23, 5.326], [6.657, 4.666, 8.673], [1.607, 3.85, 6.084], [4.051, 5.562, 8.596], [10.165, 6.702, 6.442], [6.602, 9.758, 5.555], [8.088, 2.539, 10.838], [1.216, 6.734, 6.003], [0.942, 8.089, 13.838], [6.046, 7.618, 12.715], [4.33, 9.317, 9.358], [2.69, 1.112, 6.159], [6.352, 7.843, 11.099], [2.426, 6.769, 11.776], [0.324, 1.011, 11.56], [2.986, 8.349, 9.666], [2.304, 8.979, 13.661], [8.066, 5.465, 8.594], [2.732, 4.281, 11.909], [9.502, 1.84, 11.085], [8.619, 6.443, 6.04], [5.19, 9.317, 7.927], [2.451, 5.576, 8.35], [8.099, 9.102, 5.706], [5.472, 3.542, 23.062], [4.003, 7.043, 24.449], [2.707, 1.796, 24.824], [5.539, 1.371, 18.323], [5.149, 8.792, 24.875], [9.471, 4.936, 20.909], [6.397, 2.976, 15.85], [8.002, 3.544, 22.872], [9.505, 2.194, 20.751], [6.589, 5.292, 23.353], [1.338, 1.795, 23.349], [1.455, 1.764, 21.262], [7.256, 3.664, 18.935], [4.721, 3.942, 18.422], [1.339, 8.794, 23.347], [2.764, 7.022, 20.758], [10.4, 1.792, 24.876], [2.07, -0.041, 20.494], [3.164, 1.941, 16.937], [2.708, 8.797, 24.822], [2.706, 5.298, 24.823], [4.002, 0.042, 24.452], [9.652, -0.144, 17.85], [8.385, 0.832, 16.502], [0.686, 3.586, 20.598], [8.815, 3.489, 16.684], [3.856, 9.268, 20.244], [2.307, 3.183, 19.232], [8.757, -0.035, 20.87], [2.752, 7.044, 22.865], [4.155, 7.908, 17.135], [5.147, 5.292, 24.874], [6.04, 9.136, 18.423], [7.957, 5.295, 24.828], [6.272, 6.211, 17.351], [7.19, 2.178, 17.462], [0.222, 3.545, 23.063], [9.483, 6.731, 15.533], [0.223, 7.045, 23.062], [10.401, 8.794, 24.875], [9.253, 7.044, 24.455], [0.369, 1.862, 15.072], [8.06, 0.454, 19.035], [8.579, 6.737, 20.917], [9.285, 8.537, 20.902], [5.506, -0.071, 20.01], [4.001, 3.542, 24.453], [8.002, 0.044, 22.87], [2.455, -0.223, 14.557], [7.959, 1.796, 24.829], [8.004, 7.043, 22.87], [5.964, 5.407, 19.243], [1.628, 5.348, 21.196], [6.59, 1.794, 23.354], [1.584, 8.699, 21.293], [6.746, 1.688, 21.179], [3.76, 1.237, 19.98], [2.752, 0.044, 22.866], [5.474, 0.044, 23.062], [9.255, 0.043, 24.453], [0.224, 0.044, 23.058], [1.338, 5.296, 23.349], [9.418, 0.596, 14.568], [5.149, 1.793, 24.879], [6.59, 8.794, 23.352], [1.671, 0.749, 16.088], [5.476, 7.043, 23.061], [9.252, 3.543, 24.456], [7.958, 8.796, 24.827], [7.934, 3.342, 20.802], [2.75, 3.544, 22.868], [10.4, 5.294, 24.877], [2.126, 9.958, 17.822], [7.909, 8.236, 11.107], [0.051, 9.96, 16.033], [2.381, 9.276, 12.063], [5.478, 10.14, 13.838], [1.04, 4.323, 16.143], [0.033, 4.14, 18.733], [0.102, -0.133, 19.672], [7.202, 3.204, 14.328], [3.769, 2.458, 18.538], [2.504, 8.143, 17.546], [4.446, 6.269, 20.076], [9.68, 7.688, 14.181], [5.409, 8.514, 14.179], [0.015, 3.395, 17.111], [6.771, 9.344, 21.101], [9.152, 4.893, 12.522], [6.384, 8.245, 15.656], [4.149, 2.154, 12.148], [0.399, 1.616, 17.642], [3.638, 8.068, 14.124], [6.863, 5.247, 21.146], [7.418, 6.988, 19.292], [1.623, 7.601, 16.215], [1.892, 7.175, 18.955], [6.912, 7.894, 17.58], [8.576, 8.498, 17.47], [5.952, 3.807, 13.236], [8.562, 4.35, 14.054], [8.606, 9.069, 14.309]]}, "run_times": ["melt and quench of 2 cells with the learned potential PET-MAD, 64 runs (174 atoms): 3,781 to 7,024 s each on 4 vCPUs (AMD EPYC, Intel Xeon).", "r²SCAN relaxation, 128 runs (174 atoms): 132 to 1,080 s each on 16 vCPUs (AMD EPYC, Intel Xeon).", "HSE06 single point, 3 runs (174 atoms): 662 to 1,084 s each on 16 vCPUs (AMD EPYC, Intel Xeon)."]}